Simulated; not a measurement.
{"formula": "LaTiTaO6", "space_group": "C2", "property": "dielectric response", "method": {"name": "r²SCAN perturbation theory, at 0 K", "program": "dft", "known_error": "In our tests against measurements, in r²SCAN, electronic permittivities under 5, in transition metals' compounds, were typically 10% off (4 crystals), and static ones from 20 to 40 were 16% off (20, mostly measured at room temperature)."}, "notes": ["The indices and the reflectance, at normal incidence, hold well below the gap and above the vibrations, and the polarisability is by Clausius and Mossotti's relation. A single permittivity is a mean over directions, and the single index and the reflectance follow from the mean electronic permittivity. The principal indices are listed lowest first, and the birefringence is their spread.", "Tensors have x along a and y in the plane of a and b, and a Born tensor is that of the atom at its site's listed position, with a row for each direction of the field. An element's sites are numbered in the structure's order.", "The listed frequencies are harmonic, at Γ and transverse, with each degenerate set given once. Stability away from Γ wasn't calculated.", "The static permittivity is for a cell that keeps its shape, so it leaves out any part from a piezoelectric strain.", "The values leave out spin–orbit coupling.", "The remaining notes are on the crystal's structure and ground state.", "In a wide-gap oxide of Ti, V, Nb, Ta, Mo or W, the gap in r²SCAN is typically 0 to 15% below the measured edge of absorption, by our tests."], "caution": "Some of these results are doubtful; see the notes after them.", "structure": {"cell": {"a": 11.226, "b": 8.861, "c": 5.272, "beta": 115.09}, "sites": [["La", "2a", 0, 0, 0], ["La", "2b", 0, 0.3877, 0.5], ["Ti", "4c", 0.2365, 0.6112, 0.2022], ["Ta", "4c", 0.2336, 0.7755, 0.6989], ["O", "4c", 0.1405, 0.1536, 0.4007], ["O", "4c", 0.1411, 0.2347, 0.8997], ["O", "4c", 0.1418, 0.6124, 0.7944], ["O", "4c", 0.1413, 0.7723, 0.2887], ["O", "4c", 0.1412, 0.9398, 0.7733], ["O", "4c", 0.146, 0.4515, 0.2789]], "relaxed_in": "r²SCAN", "starting_structure": "a calculated one from the Materials Project"}, "values": {"static_permittivity": 25.6, "electronic_permittivity": 4.59, "ionic_permittivity": 21.0, "refractive_index": 2.14, "principal_refractive_indices": [1.994, 2.198, 2.231], "birefringence": 0.237, "reflectance_below_the_gap": 0.132, "electronic_polarisability_Å3_per_formula_unit": 15.4, "static_permittivity_tensor": [[20.3, 0, -3.7], [0, 29.8, 0], [-3.7, 0, 26.7]], "electronic_permittivity_tensor": [[4.22, 0, -0.43], [0, 4.83, 0], [-0.43, 0, 4.73]], "born_charges_e": [{"site": "La1", "mean": 4.64, "tensor": [[5.27, 0, 0.05], [0, 4.22, 0], [0.05, 0, 4.42]]}, {"site": "La2", "mean": 4.65, "tensor": [[5.26, 0, 0.16], [0, 4.28, 0], [0.1, 0, 4.4]]}, {"site": "Ti", "mean": 5.04, "tensor": [[3.88, 0.19, -1.05], [0.18, 5.79, -0.27], [-1.03, 0.39, 5.44]]}, {"site": "Ta", "mean": 6.01, "tensor": [[4.63, -0.23, -1.22], [-0.08, 6.89, 0.2], [-1.17, -0.49, 6.52]]}, {"site": "O1", "mean": -2.62, "tensor": [[-2.27, -0.65, 0.04], [-0.73, -2.26, 0.18], [0.09, 0.2, -3.33]]}, {"site": "O2", "mean": -2.64, "tensor": [[-2.16, 0.59, -0.01], [0.66, -2.25, -0.17], [0, -0.22, -3.51]]}, {"site": "O3", "mean": -2.59, "tensor": [[-1.77, -1.08, 0.39], [-1.09, -2.61, 0.47], [0.28, 0.3, -3.38]]}, {"site": "O4", "mean": -2.58, "tensor": [[-1.74, 1.01, 0.37], [1.02, -2.48, -0.38], [0.31, -0.24, -3.52]]}, {"site": "O5", "mean": -2.62, "tensor": [[-2.94, 0.6, 0.71], [0.46, -3.59, -0.55], [0.72, -0.22, -1.32]]}, {"site": "O6", "mean": -2.65, "tensor": [[-2.9, -0.48, 0.66], [-0.36, -3.75, 0.53], [0.73, 0.16, -1.31]]}], "infrared_active_frequencies_cm-1": [68, 79, 87, 102, 103, 115, 123, 129, 141, 164, 165, 186, 206, 210, 227, 234, 239, 248, 255, 274, 289, 293, 309, 333, 350, 352, 369, 385, 388, 409, 431, 439, 448, 458, 474, 490, 501, 516, 527, 541, 548, 567, 571, 602, 625, 636, 667, 685, 688, 766, 770], "permittivity_that_each_adds": [0.01, 0.02, 0.24, 0.41, 1.6, 2.49, 0.04, 0.74, 1.51, 0.08, 0.0, 0.06, 0.0, 1.02, 0.15, 0.0, 1.51, 1.68, 1.01, 1.2, 0.67, 0.07, 0.88, 0.08, 1.55, 0.28, 0.64, 0.91, 0.32, 0.03, 0.16, 0.0, 0.27, 0.17, 0.02, 0.1, 0.0, 0.09, 0.62, 0.04, 0.01, 0.06, 0.0, 0.06, 0.0, 0.0, 0.08, 0.03, 0.01, 0.02, 0.01], "other_optical_frequencies_cm-1": [], "highest_polar_longitudinal_frequency_cm-1": 794}, "measured": ["Measured on LaTiTaO6 (aeschynite, Pnma): static permittivity 24.4 (ceramic, at microwave frequency)."], "ground_state": {"method": "r²SCAN", "program": "dft", "energy_above_hull_meV_per_atom": 16, "magnetic_order": "none"}, "notes_on_the_results": {"notes": ["The k-mesh may be coarse for the vibrations. It wasn't refined further, since a small error in their forces would change the static permittivity by under 4%.", "Of the 21.0 that the ions add to the mean permittivity, 2.49 comes from the vibration at 115 cm⁻¹ (kinetic energy 57% La, 28% O and 11% Ti) and 1.68 from that at 248 cm⁻¹ (78% O and 19% Ta). The lowest vibration that adds 0.1 or more is at 87 cm⁻¹ (48% Ta, 38% Ti and 13% La), and adds 0.24. The polar vibrations' mean frequency, weighted by what each adds and taken over inverse squares, is 173 cm⁻¹.", "The lowest optical vibration's kinetic energy is 59% La and 31% Ta, and the highest one's 100% O.", "The remaining notes are on the crystal's structure and ground state.", "The crystal lies 16 meV per atom above another structure of this formula, one from the Materials Project in space group Pna2_1."]}, "run_times": {"this_property": ["r²SCAN DFPT Γ-point phonons, permittivity and Born charges with their ground state (18 atoms, 36 k-points, further k-points of its own for the field's response): 99 s on 16 vCPUs (Intel Xeon)."]}}